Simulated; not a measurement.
{"formula": "Pt(SO4)2", "space_group": "P2_1/c", "property": "electric field gradients and quadrupole couplings", "method": {"name": "r²SCAN+rVV10", "program": "dft", "known_error": "In our tests on 74 crystals, none a known magnet or with a U, 83 quadrupole couplings lay typically 10% from the measured ones, but small ones can be far off, and in four salts with nearly degenerate d orbitals Fe's Mössbauer splittings were mostly 1.6 to 3 times too large."}, "notes": ["The gradients are for atoms at rest. Vzz is the tensor's principal value of largest size. A coupling is the size of eQVzz/h, for the isotope's tabulated quadrupole moment Q (Stone, IAEA, INDC(NDS)-0833, 2021). A site's number counts its element's sites in the structure's order.", "Spin–orbit coupling is left out, which can move the gradients at and beside Pt. In our tests it moved some heavy elements' by next to nothing, and Bi's in Bi₂Se₃ by over half.", "The gradients are those of the magnetic state, whose order, uneven filling of the orbitals or slight distortion can give a site a gradient or an asymmetry that the structure's symmetry forbids. Where it makes a site's atoms differ, the largest is given. An NQR line leaves out the hyperfine field of that order, which would split it.", "The remaining notes are on the crystal's structure and ground state.", "A real form can lie above another if it is made at high pressure or temperature. DFT can also misrank two forms, as r²SCAN puts rutile above anatase, and hcp Co above bcc.", "r²SCAN+rVV10 can choose the wrong magnetic order, or give one to a crystal that really has none."], "caution": "Some of these results are doubtful; see the notes after them.", "values": {"sites": {"Pt": {"Vzz_1e21_V_per_m2": null}, "S1": {"Vzz_1e21_V_per_m2": -5.4, "asymmetry": 0.65, "isotope": "33S", "quadrupole_coupling_size_MHz": 9.06, "highest_NQR_line_MHz": 4.84}, "S2": {"Vzz_1e21_V_per_m2": -7.36, "asymmetry": 0.72, "isotope": "33S", "quadrupole_coupling_size_MHz": 12.4, "highest_NQR_line_MHz": 6.69}, "O1": {"Vzz_1e21_V_per_m2": 12.9, "asymmetry": 0.67, "Vzz_axis": "at 16° to its shortest bond (to S)", "isotope": "17O", "quadrupole_coupling_size_MHz": 8.0, "highest_NQR_line_MHz": 2.24}, "O2": {"Vzz_1e21_V_per_m2": 14.0, "asymmetry": 0.67, "Vzz_axis": "at 23° to its shortest bond (to S)", "isotope": "17O", "quadrupole_coupling_size_MHz": 8.68, "highest_NQR_line_MHz": 2.43}, "O3": {"Vzz_1e21_V_per_m2": 14.5, "asymmetry": 0.74, "Vzz_axis": "at 25° to its shortest bond (to S)", "isotope": "17O", "quadrupole_coupling_size_MHz": 9.0, "highest_NQR_line_MHz": 2.48}, "O4": {"Vzz_1e21_V_per_m2": 12.5, "asymmetry": 0.48, "Vzz_axis": "at 21° to its shortest bond (to S)", "isotope": "17O", "quadrupole_coupling_size_MHz": 7.76, "highest_NQR_line_MHz": 2.23}, "O5": {"Vzz_1e21_V_per_m2": 14.9, "asymmetry": 0.73, "Vzz_axis": "at 21° to its shortest bond (to S)", "isotope": "17O", "quadrupole_coupling_size_MHz": 9.24, "highest_NQR_line_MHz": 2.56}, "O6": {"Vzz_1e21_V_per_m2": 10.6, "asymmetry": 0.29, "Vzz_axis": "towards a neighbouring S", "isotope": "17O", "quadrupole_coupling_size_MHz": 6.58, "highest_NQR_line_MHz": 1.94}, "O7": {"Vzz_1e21_V_per_m2": 11.3, "asymmetry": 0.27, "Vzz_axis": "towards a neighbouring S", "isotope": "17O", "quadrupole_coupling_size_MHz": 7.01, "highest_NQR_line_MHz": 2.07}, "O8": {"Vzz_1e21_V_per_m2": 9.51, "asymmetry": 0.4, "Vzz_axis": "towards a neighbouring S", "isotope": "17O", "quadrupole_coupling_size_MHz": 5.89, "highest_NQR_line_MHz": 1.72}}}, "structure": {"cell": {"a": 8.933, "b": 7.949, "c": 9.212, "beta": 119.02}, "sites": [["Pt", "4e", 0.0398, 0.0533, 0.141], ["S", "4e", 0.2215, 0.2326, 0.9719], ["S", "4e", 0.2738, 0.7302, 0.6349], ["O", "4e", 0.0912, 0.1329, 0.3861], ["O", "4e", 0.1156, 0.744, 0.4578], ["O", "4e", 0.1493, 0.0759, 0.8592], ["O", "4e", 0.2087, 0.6284, 0.7399], ["O", "4e", 0.2222, 0.1957, 0.1347], ["O", "4e", 0.3144, 0.604, 0.1995], ["O", "4e", 0.3881, 0.2312, 0.4998], ["O", "4e", 0.4016, 0.6264, 0.6279]], "relaxed_in": "r²SCAN+rVV10", "starting_structure": "a calculated one from the Materials Project"}, "ground_state": {"method": "r²SCAN+rVV10", "program": "dft", "energy_above_hull_meV_per_atom": 55, "magnetic_order": "ferromagnetic", "kind_of_order_is_decided_in_this_method": false}, "notes_on_the_results": {"notes": ["In 10²¹ V/m², Vzz comes out as −12.7 (asymmetry 0.91) at Pt. That isn't given as a value, since it's what is left of large parts that cancel, on which our codes have disagreed.", "By Löwdin's projections, O2's p orbital along the axis of Vzz holds 1.40 electrons, and the two across it 1.73 each on average; O3's p orbital along the axis of Vzz holds 1.39 electrons, and the two across it 1.73 each on average; O5's p orbital along the axis of Vzz holds 1.40 electrons, and the two across it 1.74 each on average. These counts move charge from anions to cations, so they compare only between sites with like neighbours, and to about 0.03 electron. In our tests such counts followed large changes of a gradient, but not always those of about 10%.", "Where the asymmetry is near 1, Vzz's sign and axis say little.", "The remaining notes are on the crystal's structure and ground state.", "The crystal lies 55 meV per atom above another structure of this formula, one from OQMD in space group C2/m.", "The magnetic order is undecided, since the lowest states are too close to rank with confidence.", "The ground state's band edges weren't searched for again with spin–orbit coupling, so its gap with that may be too wide.", "In r²SCAN+rVV10, a gap as narrow as this crystal's is often half the real one, or less."]}, "run_times": {"this_property": ["r²SCAN+rVV10 single point with electric field gradients (44 atoms, 72 k-points, spin-polarised): 47 s on 16 vCPUs (AMD EPYC).", "r²SCAN+rVV10 single point (44 atoms, 72 k-points, spin-polarised): 62 s on 16 vCPUs (AMD EPYC).", "Together these used 29 vCPU-minutes."]}}